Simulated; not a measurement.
{"formula": "TiW3B4", "space_group": "Pmm2", "property": "electric field gradients and quadrupole couplings", "method": {"name": "r²SCAN", "program": "dft", "known_error": "In our tests on 74 crystals, 83 quadrupole couplings of various elements lay typically 10% from the measured ones, and within 25% four times in five, though small ones can be far off."}, "notes": ["The gradients are for atoms at rest. Vzz is the tensor's principal value of largest size. A coupling is the size of eQVzz/h, for the isotope's tabulated quadrupole moment Q (Stone, IAEA, INDC(NDS)-0833, 2021). A site's number counts its element's sites in the structure's order.", "Spin–orbit coupling is left out, which can move the gradients at and beside W. In our tests it moved some heavy elements' by next to nothing, and Bi's in Bi₂Se₃ by over half.", "We haven't compared a gradient at W1, W2 and W3 with measurement, so the known error doesn't cover it."], "caution": "Some of these results are doubtful; see the notes after them.", "values": {"sites": {"Ti": {"Vzz_1e21_V_per_m2": 0.24, "asymmetry": 0.78, "isotope": "49Ti", "quadrupole_coupling_size_MHz": 1.42, "highest_NQR_line_MHz": 0.284}, "W1": {"Vzz_1e21_V_per_m2": 7.02, "asymmetry": 0.49}, "W2": {"Vzz_1e21_V_per_m2": -6.5, "asymmetry": 0.81}, "W3": {"Vzz_1e21_V_per_m2": -7.36, "asymmetry": 0.88}, "B1": {"Vzz_1e21_V_per_m2": -0.2, "asymmetry": 0.17, "Vzz_axis": "along b", "isotope": "11B", "quadrupole_coupling_size_MHz": 0.193, "highest_NQR_line_MHz": 0.097}, "B2": {"Vzz_1e21_V_per_m2": -0.2, "asymmetry": 0.76, "Vzz_axis": "along b", "isotope": "11B", "quadrupole_coupling_size_MHz": 0.198, "highest_NQR_line_MHz": 0.108}, "B3": {"Vzz_1e21_V_per_m2": -0.31, "asymmetry": 0.2, "Vzz_axis": "along b", "isotope": "11B", "quadrupole_coupling_size_MHz": 0.303, "highest_NQR_line_MHz": 0.152}, "B4": {"Vzz_1e21_V_per_m2": -0.21, "asymmetry": 0.68, "Vzz_axis": "along b", "isotope": "11B", "quadrupole_coupling_size_MHz": 0.204, "highest_NQR_line_MHz": 0.11}}}, "structure": {"cell": {"a": 3.082, "b": 3.18, "c": 8.397}, "sites": [["Ti", "1a", 0, 0, 0], ["W", "1b", 0, 0.5, 0.4974], ["W", "1c", 0.5, 0, 0.2889], ["W", "1d", 0.5, 0.5, 0.7898], ["B", "1a", 0, 0, 0.7084], ["B", "1b", 0, 0.5, 0.2022], ["B", "1c", 0.5, 0, 0.5832], ["B", "1d", 0.5, 0.5, 0.0817]], "relaxed_in": "r²SCAN", "starting_structure": "a calculated one, made by putting other elements into a structure from the Materials Project or the Crystallography Open Database and relaxing it with the learned potential PET-OMat"}, "ground_state": {"method": "r²SCAN", "program": "dft", "energy_above_hull_meV_per_atom": 10, "magnetic_order": "none"}, "notes_on_the_results": {"notes": ["By Löwdin's projections, B2's p orbital along the axis of Vzz holds 0.94 electrons, and the two across it 0.88 each on average; B3's p orbital along the axis of Vzz holds 0.94 electrons, and the two across it 0.87 each on average; B4's p orbital along the axis of Vzz holds 0.94 electrons, and the two across it 0.89 each on average. These counts move charge from anions to cations, so they compare only between sites with like neighbours, and to about 0.03 electron. In our tests an imbalance of under 0.2 electron followed the gradient poorly.", "At Ti, W1, W2 and W3, a coarser mesh of k-points may change the gradient by up to a quarter, or by 0.04 × 10²¹ V/m² where it is small.", "Where the asymmetry is near 1, Vzz's sign and axis say little."]}, "run_times": {"this_property": ["r²SCAN single point with electric field gradients, 2 runs (8 atoms): 13 s (2,250 k-points) and 32 s (4,788 k-points) on 16 vCPUs.", "r²SCAN single point (8 atoms, 1,040 k-points): 28 s on 4 vCPUs (AMD EPYC).", "Together these used 14 vCPU-minutes."]}}